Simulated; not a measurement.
{"material": "Ir(001) on CeO₂(111) (fluorite structure)", "family": "metal films on oxides and halides", "design": {"metal": "Ir(001)", "substrate": "CeO2(111)"}, "interface": "Ir(001) on CeO₂(111) (fluorite structure)", "metal_structure": "fcc", "model": "A clean film on a clean face, at 0 K. It is strained to a common cell with at least six of its atoms to a layer, and never to a smaller one or a multiple of that, even where the two lattices match, so it usually meets the face at many different sites. The work of adhesion is the work to part them, or twice the metal's surface energy if that is less. The contact angle follows from it by the Young–Dupré equation.", "method": "r²SCAN+rVV10 with PAW at 450 eV, in the DFT code. The learned potential PET-MAD searched for the face's reconstruction and the film's placing, and DFT relaxed the lowest that it found, with the ceramic's lower half held and the film's outer layers rigid. There is no dipole correction. Each material's crystal and surface energy, and an insulator's band edges, were calculated once beforehand, and aren't among this design's timed runs.", "check_against_measurements": {"summary": "The work of adhesion was compared with published wetting, mostly read at second hand (Harding 1970, Ogino 1973, Li 1992, Gladkikh 2015, and others). Nearly all is of liquid drops, whose works were divided by 0.78, the median ratio of the liquids' measured tensions to the calculated surface energies. On 46 pairs, changes were 0.73 J/m² off, against 0.84 for predicting none, but changes of substrate alone were no better than predicting none, and Fe, Co and Ni on silica came out about 1 J/m² too low. So the least change is supported only for a change of metal. A single contact angle, fitted to all pairs, does better, at 0.60. Pairs that reacted in the laboratory were left out, though some are allowed here, such as Ti on MgO. The angle was not scored, and the height and the barrier are unchecked. Three pairs that were found later, on Y₂O₃ and BaTiO₃, were missed by 0.4 to 0.6 J/m², and leave those figures nearly as they are. Only 16 of the listed crystals were compared, so the rest are unchecked, as are films of Sb, Bi and compounds.", "properties": {"work of adhesion": {"bar": "missed, with an error in a change of 0.73 J/m² where at most 0.45 was allowed, and 73% of signs right where 80% were needed", "least_change_taken_as_resolved": "0.8 J/m²"}}, "failed": {"a work of adhesion's change between two substrates": "an error in a change of 0.68 J/m², against a bar of 0.45 and 0.60 for predicting no change"}}, "known_limit": "The work to part is the strained film's, while the metal's surface energy is the unstrained one. The contact angle, the cap on the work of adhesion and any interface energy therefore mix the two, and may be biased where the strain changes the film's area by over 5%, as it does in this cell. The size of that bias wasn't calculated.", "warnings": ["A barrier below about 1 eV may be no barrier at all, since r²SCAN's Fermi level stops near its own conduction edge, which lies up to 0.8 eV below HSE06's.", "There is no Hubbard U, and no spin unless the metal is a magnet, so electrons that pass to the oxide's cations are poorly described."], "work_of_adhesion_J_per_m2": 1.81, "work_to_part_J_per_m2": 1.81, "work_to_part_before_sides_relax_J_per_m2": 2.31, "work_to_part_by_PET_MAD_J_per_m2": 1.2, "given_back_as_sides_relax_J_per_m2": {"film": 0.15, "ceramic": 0.35}, "contact_angle_degrees": 119, "metal_surface_energy_J_per_m2": 3.55, "ceramic_surface_energy_mean_of_both_faces_J_per_m2": 1.06, "first_layer_above_highest_ceramic_atom_angstrom": 1.64, "first_layer_to_nearest_ceramic_atom": {"Ir–O": {"least_angstrom": 2.03, "mean_angstrom": 2.46, "film_atoms": 15, "film_atoms_near_the_least": 9, "near_means_within_angstrom": 0.35}, "Ir–Ce": {"least_angstrom": 3.0, "mean_angstrom": 3.23, "film_atoms": 15, "film_atoms_near_the_least": 10, "near_means_within_angstrom": 0.35}}, "in_the_top_angstrom_of_a_cell_of_the_bare_face": "1 O and 1 Ce", "area_angstrom2": 101.8, "film_principal_strains": [-0.0205, -0.0575], "angle_as_laid_between_film_shortest_in_plane_bond_and_face_shortest_repeat_degrees": 0.0, "k_mesh": [3, 2, 1], "electron_barrier_with_HSE06_edges_eV": 0.92, "ceramic_HSE06_gap_on_its_mesh_eV": 3.7, "barrier_range_over_the_middle_atoms_eV": 0.21, "barrier_definition": "The bulk's HSE06 conduction edge, lined up on the electrostatic potential at the slab's middle atoms, less the slab's r²SCAN+rVV10 Fermi level. The range is the span of those atoms' line-ups. That span is between single sites of a thin, relaxed slab, and isn't the mean's error. In 173 test designs the innermost atoms alone moved the mean by at most about 0.25 eV.", "bulk_HSE06_and_r2SCAN_edges_seconds_on_16_CPUs": 5, "structure_relaxed_by_PET_MAD": {"cell_angstrom": [[7.666, 0.0, 0.0], [0.0, 13.279, 0.0], [0.0, 0.0, 26.787]], "elements": ["O", "O", "O", "O", "O", "O", "O", "O", "Ce", "Ce", "Ce", "Ce", "Ce", "Ce", "Ce", "Ce", "O", "O", "O", "O", "O", "O", "O", "O", "O", "O", "O", "O", "O", "O", "O", "O", "Ce", "Ce", "Ce", "Ce", "Ce", "Ce", "Ce", "Ce", "O", "O", "O", "O", "O", "O", "O", "O", "O", "O", "O", "O", "O", "O", "O", "O", "Ce", "Ce", "Ce", "Ce", "Ce", "Ce", "Ce", "Ce", "O", "O", "O", "O", "O", "O", "O", "O", "Ir", "Ir", "Ir", "Ir", "Ir", "Ir", "Ir", "Ir", "Ir", "Ir", "Ir", "Ir", "Ir", "Ir", "Ir", "Ir", "Ir", "Ir", "Ir", "Ir", "Ir", "Ir", "Ir", "Ir", "Ir", "Ir", "Ir", "Ir", "Ir", "Ir", "Ir", "Ir", "Ir", "Ir", "Ir", "Ir", "Ir", "Ir", "Ir", "Ir", "Ir", "Ir", "Ir", "Ir", "Ir", "Ir", "Ir", "Ir", "Ir", "Ir", "Ir", "Ir", "Ir", "Ir", "Ir", "Ir", "Ir", "Ir", "Ir", "Ir"], "positions_angstrom": [[3.832, 8.852, 5.5], [5.748, 12.172, 5.5], [3.832, 2.213, 5.5], [5.748, 5.532, 5.5], [7.665, 8.852, 5.5], [1.915, 12.172, 5.5], [7.665, 2.213, 5.5], [1.915, 5.532, 5.5], [1.915, 7.746, 6.263], [3.832, 11.066, 6.263], [1.915, 1.107, 6.263], [3.832, 4.426, 6.263], [5.748, 7.746, 6.263], [7.665, 11.066, 6.263], [5.748, 1.107, 6.263], [7.665, 4.426, 6.263], [7.665, 6.639, 7.05], [1.915, 9.959, 7.05], [7.665, 13.278, 7.05], [1.915, 3.319, 7.05], [3.832, 6.639, 7.05], [5.749, 9.959, 7.05], [3.832, 13.278, 7.05], [5.749, 3.319, 7.05], [1.915, 7.745, 8.576], [3.832, 11.065, 8.576], [1.915, 1.106, 8.576], [3.832, 4.426, 8.576], [5.749, 7.745, 8.576], [7.665, 11.065, 8.576], [5.749, 1.106, 8.576], [7.665, 4.426, 8.576], [0.0, 6.639, 9.373], [1.917, 9.959, 9.373], [0.0, 0.0, 9.373], [1.917, 3.32, 9.373], [3.833, 6.639, 9.373], [5.75, 9.959, 9.373], [3.833, 0.0, 9.373], [5.75, 3.32, 9.373], [3.834, 8.869, 10.14], [5.775, 12.184, 10.169], [3.834, 2.236, 10.25], [5.748, 5.525, 10.213], [7.667, 8.835, 10.23], [1.894, 12.184, 10.168], [7.668, 2.178, 10.145], [1.92, 5.525, 10.214], [7.665, 6.623, 11.869], [1.948, 10.01, 11.752], [7.666, 13.287, 11.79], [1.764, 3.291, 11.82], [3.834, 6.717, 11.739], [5.718, 10.011, 11.753], [3.834, 13.173, 11.723], [5.902, 3.292, 11.818], [3.832, 8.874, 12.464], [5.75, 12.175, 12.489], [3.831, 2.234, 12.539], [5.7, 5.532, 12.548], [7.666, 8.846, 12.552], [1.915, 12.175, 12.486], [7.665, 2.157, 12.518], [1.965, 5.533, 12.552], [2.029, 7.879, 13.433], [3.827, 11.06, 13.72], [2.046, 1.003, 13.404], [3.832, 4.414, 12.953], [5.636, 7.88, 13.434], [7.666, 11.054, 13.359], [5.618, 1.005, 13.402], [7.664, 4.499, 13.812], [10.178, 21.7, 15.357], [10.239, 19.061, 15.548], [10.233, 16.47, 15.532], [10.191, 13.821, 15.343], [10.209, 24.397, 15.391], [7.663, 21.726, 15.567], [7.663, 19.138, 15.379], [7.665, 16.398, 15.367], [7.662, 13.815, 15.535], [7.662, 24.418, 15.367], [12.815, 21.701, 15.355], [12.757, 19.061, 15.551], [12.762, 16.47, 15.533], [12.803, 13.823, 15.34], [12.781, 24.397, 15.392], [11.495, 23.036, 17.33], [11.495, 20.461, 17.404], [11.495, 17.755, 17.447], [11.495, 15.084, 17.388], [11.494, 12.488, 17.32], [8.956, 23.1, 17.363], [8.935, 20.402, 17.418], [8.929, 17.769, 17.438], [8.936, 15.126, 17.394], [8.951, 12.437, 17.346], [6.366, 23.099, 17.363], [6.388, 20.404, 17.419], [6.393, 17.769, 17.44], [6.386, 15.125, 17.393], [6.37, 12.437, 17.346], [10.217, 21.752, 19.369], [10.217, 19.097, 19.369], [10.217, 16.441, 19.369], [10.217, 13.785, 19.369], [10.217, 24.408, 19.369], [7.661, 21.752, 19.369], [7.661, 19.097, 19.369], [7.661, 16.441, 19.369], [7.661, 13.785, 19.369], [7.661, 24.408, 19.369], [12.772, 21.752, 19.369], [12.772, 19.097, 19.369], [12.772, 16.441, 19.369], [12.772, 13.785, 19.369], [12.772, 24.408, 19.369], [11.495, 23.08, 21.287], [11.495, 20.424, 21.287], [11.495, 17.769, 21.287], [11.495, 15.113, 21.287], [11.495, 12.457, 21.287], [8.939, 23.08, 21.287], [8.939, 20.424, 21.287], [8.939, 17.769, 21.287], [8.939, 15.113, 21.287], [8.939, 12.457, 21.287], [6.384, 23.08, 21.287], [6.384, 20.424, 21.287], [6.384, 17.769, 21.287], [6.384, 15.113, 21.287], [6.384, 12.457, 21.287]]}, "structure_relaxed_by_DFT": {"cell_angstrom": [[7.666, 0.0, 0.0], [0.0, 13.279, 0.0], [0.0, 0.0, 26.787]], "elements": ["O", "O", "O", "O", "O", "O", "O", "O", "Ce", "Ce", "Ce", "Ce", "Ce", "Ce", "Ce", "Ce", "O", "O", "O", "O", "O", "O", "O", "O", "O", "O", "O", "O", "O", "O", "O", "O", "Ce", "Ce", "Ce", "Ce", "Ce", "Ce", "Ce", "Ce", "O", "O", "O", "O", "O", "O", "O", "O", "O", "O", "O", "O", "O", "O", "O", "O", "Ce", "Ce", "Ce", "Ce", "Ce", "Ce", "Ce", "Ce", "O", "O", "O", "O", "O", "O", "O", "O", "Ir", "Ir", "Ir", "Ir", "Ir", "Ir", "Ir", "Ir", "Ir", "Ir", "Ir", "Ir", "Ir", "Ir", "Ir", "Ir", "Ir", "Ir", "Ir", "Ir", "Ir", "Ir", "Ir", "Ir", "Ir", "Ir", "Ir", "Ir", "Ir", "Ir", "Ir", "Ir", "Ir", "Ir", "Ir", "Ir", "Ir", "Ir", "Ir", "Ir", "Ir", "Ir", "Ir", "Ir", "Ir", "Ir", "Ir", "Ir", "Ir", "Ir", "Ir", "Ir", "Ir", "Ir", "Ir", "Ir", "Ir", "Ir", "Ir", "Ir"], "positions_angstrom": [[3.832, 8.852, 5.5], [5.748, 12.172, 5.5], [3.832, 2.213, 5.5], [5.748, 5.532, 5.5], [7.665, 8.852, 5.5], [1.915, 12.172, 5.5], [7.665, 2.213, 5.5], [1.915, 5.532, 5.5], [1.915, 7.746, 6.263], [3.832, 11.066, 6.263], [1.915, 1.107, 6.263], [3.832, 4.426, 6.263], [5.748, 7.746, 6.263], [7.665, 11.066, 6.263], [5.748, 1.107, 6.263], [7.665, 4.426, 6.263], [7.665, 6.639, 7.05], [1.915, 9.959, 7.05], [7.665, 13.278, 7.05], [1.915, 3.319, 7.05], [3.832, 6.639, 7.05], [5.749, 9.959, 7.05], [3.832, 13.278, 7.05], [5.749, 3.319, 7.05], [1.915, 7.745, 8.576], [3.832, 11.065, 8.576], [1.915, 1.106, 8.576], [3.832, 4.426, 8.576], [5.749, 7.745, 8.576], [7.665, 11.065, 8.576], [5.749, 1.106, 8.576], [7.665, 4.426, 8.576], [0.0, 6.639, 9.373], [1.917, 9.959, 9.373], [0.0, 0.0, 9.373], [1.917, 3.32, 9.373], [3.833, 6.639, 9.373], [5.75, 9.959, 9.373], [3.833, 0.0, 9.373], [5.75, 3.32, 9.373], [3.832, 8.876, 10.138], [5.771, 12.181, 10.164], [3.832, 2.23, 10.224], [5.747, 5.528, 10.202], [7.665, 8.843, 10.225], [1.893, 12.181, 10.164], [7.666, 2.18, 10.149], [1.917, 5.528, 10.202], [7.665, 6.629, 11.816], [1.946, 10.009, 11.732], [7.665, 13.296, 11.764], [1.773, 3.293, 11.781], [3.831, 6.729, 11.714], [5.716, 10.009, 11.731], [3.831, 13.183, 11.699], [5.891, 3.292, 11.782], [3.831, 8.893, 12.443], [5.758, 12.178, 12.463], [3.832, 2.241, 12.512], [5.698, 5.54, 12.525], [7.664, 8.842, 12.534], [1.904, 12.179, 12.463], [7.665, 2.171, 12.506], [1.964, 5.54, 12.524], [2.017, 7.87, 13.367], [3.832, 11.066, 13.666], [2.03, 1.003, 13.348], [3.832, 4.415, 12.891], [5.645, 7.87, 13.368], [7.664, 11.061, 13.286], [5.632, 1.002, 13.35], [7.664, 4.522, 13.744], [10.197, 21.678, 15.293], [10.224, 19.057, 15.503], [10.222, 16.456, 15.477], [10.208, 13.823, 15.285], [10.194, 24.392, 15.341], [7.664, 21.732, 15.511], [7.663, 19.132, 15.346], [7.662, 16.397, 15.347], [7.664, 13.783, 15.484], [7.664, 24.39, 15.313], [12.798, 21.678, 15.294], [12.768, 19.056, 15.502], [12.77, 16.456, 15.477], [12.786, 13.824, 15.286], [12.8, 24.392, 15.341], [11.497, 23.041, 17.274], [11.497, 20.452, 17.329], [11.497, 17.743, 17.36], [11.497, 15.074, 17.319], [11.497, 12.463, 17.264], [8.958, 23.08, 17.295], [8.936, 20.396, 17.34], [8.937, 17.758, 17.376], [8.938, 15.109, 17.324], [8.955, 12.431, 17.284], [6.37, 23.08, 17.295], [6.392, 20.396, 17.34], [6.39, 17.758, 17.375], [6.39, 15.109, 17.324], [6.373, 12.431, 17.284], [10.219, 21.742, 19.322], [10.219, 19.086, 19.322], [10.219, 16.43, 19.322], [10.219, 13.774, 19.322], [10.219, 24.397, 19.322], [7.664, 21.742, 19.322], [7.664, 19.086, 19.322], [7.664, 16.43, 19.322], [7.664, 13.774, 19.322], [7.664, 24.397, 19.322], [12.775, 21.742, 19.322], [12.775, 19.086, 19.322], [12.775, 16.43, 19.322], [12.775, 13.774, 19.322], [12.775, 24.397, 19.322], [11.497, 23.069, 21.239], [11.497, 20.414, 21.239], [11.497, 17.758, 21.239], [11.497, 15.102, 21.239], [11.497, 12.446, 21.239], [8.942, 23.069, 21.239], [8.942, 20.414, 21.239], [8.942, 17.758, 21.239], [8.942, 15.102, 21.239], [8.942, 12.446, 21.239], [6.386, 23.069, 21.239], [6.386, 20.414, 21.239], [6.386, 17.758, 21.239], [6.386, 15.102, 21.239], [6.386, 12.446, 21.239]]}, "notes_on_the_results": {"warnings": ["The ceramic's top, from which the height is taken, is at its highest O, and 0.50 Å above the bare face's. Of the atoms in its outer 1 Å, 6 of 8 O have risen by 0.10 to 0.50 Å and 1 of 8 O has sunk by 0.35 Å. The rest have kept their heights within 0.1 Å."]}, "run_times": ["search of a film's placings with PET-MAD (132 atoms): 215 s on 16 vCPUs (AMD EPYC).", "r²SCAN+rVV10 relaxation of a slab, 3 runs (72 to 132 atoms): 272 to 2,143 s each on 16 vCPUs (AMD EPYC).", "r²SCAN+rVV10 relaxation of a slab, 2 runs (60 atoms): 51 to 157 s each on 16 vCPUs (AMD EPYC).", "r²SCAN+rVV10 levels of a slab (132 atoms): 1,379 s on 16 vCPUs (AMD EPYC)."]}